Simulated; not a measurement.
{"formula": "Sc2Se3", "space_group": "Fddd", "property": "point defect", "of": {"defect": "F on Se's site", "site": ["Se", "32h", 0.1198, 0.3722, 0.2066]}, "method": {"name": "DD-RSH-CAM supercell at one k-point, with the atoms held where r²SCAN left them after a search in PBEsol, and corrected for its size", "program": "VASP 6.6.1, with our DFT code for the band gap and the permittivities, and pydefect 0.10.1 for the correction", "known_error": "Seventeen donors' levels were 0.19 eV from measured ones on average, but the six deeper than 0.1 eV were 0.4 off and the worst 1.7."}, "notes": ["Charges from +1 to −1 were calculated, in a supercell of 60 atoms whose images lie 10.9 Å apart. There, at one mean-value k-point, away from Γ, VASP relaxed nine defect structures with PBEsol, and then, with r²SCAN, the best at each charge that the defect held. A relaxation stops, often at its first step in the second functional, once it is predicted to gain under 4 meV more in the first or 8 meV in the second, and that gain is counted. One that runs out of steps may have up to 50 meV left. The size correction (after Kumagai and Oba) uses a static permittivity of 21 to 22 by axis. Of two sites it is on the one that is lowest at a charge of +1, by 0.04 eV in PBEsol. Its other charges were started only there, and on another site its levels may differ.", "Only the nearest neighbours are listed, so longer bonds may be left out.", "A shallow level's depth isn't the hybrid's own, since the model takes its mass and permittivity from the study in r²SCAN."], "caution": "Some of these results are doubtful; see the notes after them.", "values": {"host_band_gap_eV": 1.71, "stable_charges": [1, 0], "further_charges_may_be_stable": true, "transition_levels": [{"charges": "+1/0", "above_valence_band_eV": 1.7, "below_conduction_band_eV": 0.02, "kind": "shallow donor"}]}, "structure": {"origin_choice": 2, "cell": {"a": 7.724, "b": 10.88, "c": 23.077}, "sites": [["Sc", "16g", 0.125, 0.125, 0.042], ["Sc", "16g", 0.125, 0.125, 0.3762], ["Se", "16e", 0.3704, 0.125, 0.125], ["Se", "32h", 0.1198, 0.3722, 0.2066]], "relaxed_in": "r²SCAN", "starting_structure": "a calculated one from the Materials Project"}, "ground_state": {"method": "r²SCAN", "program": "our DFT code", "energy_above_hull_meV_per_atom": 0, "magnetic_order": "none"}, "notes_on_the_results": {"notes": ["VASP then ran DD-RSH-CAM on two of the defect's structures and on the perfect cell, with the atoms held. Those are the states that were stable in r²SCAN or might become so, and the hybrid hasn't tested any other charge. The valence-band top is the perfect cell's highest level, moved by r²SCAN's step from its k-point to the true top, and the gap of 1.7 eV is DD-RSH-CAM's by our DFT code. DD-RSH-CAM's share of exact exchange falls from 100% at short range to 12% at long range, which is the inverse of the crystal's electronic permittivity, and is half way between at 0.4 Å.", "As the Fermi level rises through the gap, the defect's charge goes from +1 to 0. (+1/0) is shallow: no deeper state of its electron was found, and a hydrogen-like model with a calculated band mass of 0.52 free-electron masses binds it by roughly 0.016 eV. No negative state was found to be stable in the gap.", "Counting from the valence-band top, the study from r²SCAN's energies, in HSE06's gap of 1.5 eV, has (+1/0) shallow, about 0.016 eV from the conduction-band bottom by a hydrogen-like model.", "At a charge of +1, it has 2 Sc at 2.15 Å, where Se had 4 Sc at 2.69 to 2.73 Å (of which 2 Sc are now 2.96 to 3.15 Å away), and lies 0.7 Å off the site.", "In DD-RSH-CAM some of the charge is in a band at a charge of 0, so that state is left out.", "At a charge of −1 the extra electrons spread widely from each of the search's usual starting structures that settled in PBEsol, whose conduction band lies too low. So four distorted starting structures were relaxed again at a k-point where that band lies 0.21 eV higher. None gave a settled structure with those electrons localised in the gap. A DX centre isn't ruled out.", "These further numbers aren't settled. A state at a charge of 0 isn't counted, since some of the charge is in a band. If it is counted, then by DD-RSH-CAM's own states, at +1 and 0, (+1/0) lies 0.20 eV inside the conduction band. The energy of so spread an electron depends on the cell. At its one k-point, the perfect crystal's lowest empty level lies 0.44 eV above the conduction-band bottom, and the electron gains up to 0.19 eV by exchange with itself.", "The remaining notes are on the crystal's structure and ground state.", "At its size, the gap in r²SCAN is typically 20 to 40% too narrow, by our tests, and can be under half the real one."]}, "run_times": {"this_property": ["Our DFT code, r²SCAN DFPT permittivity and Born charges with their ground state (20 atoms, 48 k-points, further k-points of its own for the field's response): 1.9 min on 16 vCPUs (AMD EPYC).", "Our DFT code, RPA@r²SCAN dielectric matrix at one q-point with its ground state (20 atoms, 2 k-points, 2,022 empty bands, 150 eV screening cutoff): 77 s on 16 vCPUs (AMD EPYC).", "Our DFT code, DD-RSH-CAM single point (20 atoms, 32 k-points): 82 min on 32 vCPUs (AMD EPYC).", "Our DFT code, r²SCAN single point (20 atoms, 25 k-points): 17 s on 4 vCPUs (Intel Xeon Platinum 8488C).", "Our DFT code, HSE06 single point (20 atoms, 32 k-points): 48 min on 32 vCPUs (AMD EPYC).", "Our DFT code, r²SCAN single point with band energies (20 atoms, 63 k-points, bands at 4 k-points): 27 s on 4 vCPUs (AMD EPYC).", "Our DFT code, r²SCAN DFPT Γ-point phonons, permittivity and Born charges with their ground state (20 atoms, 48 k-points, further k-points of its own for the field's response): 8 s on one H100 GPU.", "pydefect, finite-size charge corrections, 9 runs: 2 to 3 s each on 4 vCPUs (AMD EPYC), summing to 26 s.", "Its runs, timed or not, include those on the perfect crystal, and the semilocal search for the defect's structures."]}}